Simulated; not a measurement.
{"material": "amorphous Sc₀.₆Ga₀.₄O₁.₅ on monolayer WSe₂", "family": "amorphous insulators on monolayer channels", "design": {"channel": "WSe2", "host": "Sc", "guest": "Ga", "share": 0.4, "nitrogen": 0}, "what": "one cell of amorphous Sc₀.₆Ga₀.₄O₁.₅", "formula": "Ga18Sc28O69", "method": "Quenched from the melt with the learned potential PET-MAD, which also gave the vibrations, and relaxed with its cell in r²SCAN (our DFT code). The gap with vibrations is from one snapshot, so its difference from the gap at rest is noisy. A gap is at Γ. It passes over one filled level for every 20 anions, and up to as many empty ones that are spread over fewer than ten atoms. The optical permittivity is from r²SCAN in VASP.", "check_against_measurements": {"summary": "This method failed its check, against 20 barriers for holes by photoemission on MoS₂ and WS₂ of one or more layers. A change of insulator was 1.31 eV off (root mean square), where 0.5 was allowed and predicting no change gives 1.28. The values were 1.0 eV off, and the worst, one each of TiO₂ and ZnO, 2.5 eV. Three changes of channel on silica were 0.95 eV off, against 0.57. Six conduction edges by internal photoemission were from 0.4 eV too low to 1.4 eV too high. These figures are from before hydrogen was tethered to the anions in the melt. The channel's gap, which the barrier for electrons subtracts, is unchecked, as are the density, the permittivity and the bonds.", "properties": {}}, "caveats": ["By our own rule, a cell is partly crystallised if its cations' strongest Bragg peak is over half a perfect crystal's. Glassy ones have 0.15 to 0.4 of it, and some lie between.", "The hybrid's gaps of these glasses can miss those of real films by about 2 eV either way. Silica's is 9.9 eV against a measured 8.9 (Afanas'ev and Stesmans, 2000)."], "quench_ps": 13.8, "partly_crystallised": false, "density_g_cm3": 4.238, "optical_permittivity_zz": 3.922, "gap_ev": {"r2scan": 3.729, "hse06": 4.796, "dielectric_dependent_pbe0": 5.587, "dielectric_dependent_pbe0_with_vibrations": 5.26}, "cations": {"Ga": {"anions_around": 4.611, "median_bond_angstrom": 1.894}, "Sc": {"anions_around": 5.929, "median_bond_angstrom": 2.122}}, "largest_force_left_ev_angstrom": 0.035, "structure_from_learned_potential": {"lattice_angstrom": [[11.258, 0.0, 0.0], [0.0, 11.258, 0.0], [0.0, 0.0, 11.258]], "sites_fractional": [["O", 0.1353, 0.1051, 0.8978], ["O", 0.2257, 0.3405, 0.7837], ["O", 0.835, 0.4313, 0.1813], ["O", 0.6212, 0.1024, 0.1169], ["Ga", 0.3005, 0.5469, 0.6977], ["O", 0.6825, 0.2815, 0.3374], ["O", 0.5513, 0.452, 0.5029], ["Ga", 0.6459, 0.5782, 0.4491], ["Sc", 0.0168, 0.1802, 0.2945], ["Ga", 0.6946, 0.518, 0.1265], ["O", 0.787, 0.1801, 0.6094], ["Ga", 0.5144, 0.6686, 0.2384], ["Sc", 0.7152, 0.0232, 0.9737], ["O", 0.5997, 0.3802, 0.1218], ["Ga", 0.9265, 0.5982, 0.5336], ["O", 0.4028, 0.3586, 0.3446], ["Ga", 0.0468, 0.6487, 0.7754], ["Sc", 0.5529, 0.9712, 0.3355], ["Sc", 0.4021, 0.2777, 0.8657], ["Ga", 0.995, 0.6795, 0.2988], ["O", 0.4387, 0.4963, 0.7683], ["O", 0.813, 0.8972, 0.5995], ["O", 0.5336, 0.9178, 0.6783], ["O", 0.0517, 0.3759, 0.5974], ["Sc", 0.2749, 0.2597, 0.6252], ["Sc", 0.1941, 0.7755, 0.9222], ["O", 0.5709, 0.2839, 0.8182], ["O", 0.1237, 0.5256, 0.1226], ["O", 0.7594, 0.8702, 0.0901], ["O", 0.6996, 0.0736, 0.8077], ["O", 0.2765, 0.9407, 0.6064], ["Ga", 0.1325, 0.4395, 0.4572], ["O", 0.4773, 0.6465, 0.4102], ["Sc", 0.9477, 0.8366, 0.0429], ["Sc", 0.7745, 0.1511, 0.4134], ["O", 0.3103, 0.14, 0.4872], ["Sc", 0.2244, 0.1199, 0.0471], ["Sc", 0.912, 0.9044, 0.4471], ["O", 0.3184, 0.9948, 0.1475], ["O", 0.8436, 0.1329, 0.2277], ["O", 0.3998, 0.1404, 0.9749], ["O", 0.6468, 0.6963, 0.574], ["O", 0.9874, 0.4914, 0.8437], ["O", 0.4528, 0.9064, 0.4549], ["Ga", 0.8571, 0.4274, 0.347], ["Sc", 0.4305, 0.0499, 0.5871], ["O", 0.3329, 0.6883, 0.6129], ["O", 0.2374, 0.5431, 0.3805], ["O", 0.7372, 0.4203, 0.7378], ["O", 0.2124, 0.612, 0.8207], ["Sc", 0.4787, 0.7678, 0.5543], ["Sc", 0.1478, 0.9085, 0.2303], ["Sc", 0.5326, 0.2665, 0.4321], ["Sc", 0.972, 0.1549, 0.9606], ["O", 0.39, 0.4168, 0.9843], ["Sc", 0.2107, 0.0133, 0.7662], ["O", 0.2862, 0.4421, 0.5672], ["O", 0.5185, 0.7127, 0.8522], ["O", 0.9005, 0.9992, 0.9764], ["O", 0.067, 0.1805, 0.1156], ["Ga", 0.7577, 0.7633, 0.6782], ["Ga", 0.8213, 0.527, 0.8186], ["O", 0.0747, 0.6276, 0.6084], ["Ga", 0.172, 0.0315, 0.496], ["O", 0.1608, 0.0657, 0.3256], ["O", 0.9088, 0.2866, 0.4064], ["O", 0.1505, 0.7349, 0.2713], ["O", 0.7949, 0.5084, 0.4782], ["O", 0.3267, 0.7174, 0.0276], ["O", 0.0005, 0.5238, 0.3814], ["O", 0.3227, 0.2443, 0.1522], ["O", 0.1186, 0.8297, 0.7571], ["O", 0.5994, 0.0925, 0.4958], ["Sc", 0.5612, 0.4031, 0.684], ["Sc", 0.4244, 0.5866, 0.943], ["Sc", 0.9633, 0.2139, 0.5857], ["Sc", 0.2886, 0.2089, 0.323], ["O", 0.1429, 0.2984, 0.3708], ["O", 0.7494, 0.8043, 0.8324], ["Ga", 0.3893, 0.5001, 0.4375], ["Sc", 0.6641, 0.7486, 0.9699], ["O", 0.3863, 0.5665, 0.1983], ["Ga", 0.8144, 0.9695, 0.2103], ["O", 0.8692, 0.6389, 0.6982], ["Ga", 0.2266, 0.594, 0.2238], ["O", 0.5046, 0.8311, 0.2153], ["O", 0.7817, 0.5713, 0.9732], ["O", 0.4683, 0.1277, 0.2985], ["Ga", 0.0661, 0.3645, 0.7672], ["Sc", 0.6974, 0.0252, 0.6439], ["O", 0.3449, 0.1297, 0.735], ["Ga", 0.4561, 0.1257, 0.1298], ["O", 0.7934, 0.2179, 0.9812], ["O", 0.6591, 0.5923, 0.28], ["Sc", 0.4104, 0.8682, 0.0656], ["O", 0.0919, 0.8857, 0.473], ["O", 0.9645, 0.9058, 0.243], ["O", 0.1228, 0.885, 0.0555], ["O", 0.3253, 0.9021, 0.875], ["Sc", 0.7497, 0.2468, 0.8052], ["O", 0.906, 0.7268, 0.4285], ["O", 0.1198, 0.1262, 0.6254], ["O", 0.9231, 0.68, 0.1543], ["Sc", 0.4248, 0.3963, 0.153], ["Sc", 0.9748, 0.5516, 0.0468], ["Ga", 0.4806, 0.8705, 0.8244], ["O", 0.0136, 0.7032, 0.934], ["O", 0.9503, 0.2472, 0.7881], ["O", 0.9471, 0.0814, 0.4505], ["Sc", 0.7239, 0.2537, 0.1497], ["O", 0.5706, 0.6243, 0.0694], ["O", 0.5584, 0.9117, 0.9665], ["O", 0.4636, 0.2678, 0.6013], ["O", 0.7393, 0.9617, 0.3559], ["Sc", 0.1796, 0.7855, 0.5963]]}, "structure_after_r2scan": {"lattice_angstrom": [[11.26, -0.175, 0.019], [-0.175, 11.346, -0.153], [0.019, -0.153, 11.1]], "sites_fractional": [["O", 0.1355, 0.097, 0.8975], ["O", 0.2275, 0.3336, 0.7892], ["O", 0.8315, 0.4272, 0.1817], ["O", 0.6216, 0.0976, 0.1245], ["Ga", 0.3082, 0.5582, 0.6969], ["O", 0.695, 0.2937, 0.3469], ["O", 0.5488, 0.4585, 0.5065], ["Ga", 0.6462, 0.5814, 0.4497], ["Sc", 0.0182, 0.181, 0.295], ["Ga", 0.6956, 0.5136, 0.1231], ["O", 0.7904, 0.177, 0.6135], ["Ga", 0.5178, 0.6643, 0.2356], ["Sc", 0.7171, 0.023, 0.9725], ["O", 0.5983, 0.3733, 0.1236], ["Ga", 0.9253, 0.598, 0.5303], ["O", 0.4039, 0.3619, 0.3434], ["Ga", 0.051, 0.6542, 0.7699], ["Sc", 0.5521, 0.9793, 0.3283], ["Sc", 0.3977, 0.2651, 0.868], ["Ga", 0.9937, 0.6638, 0.2969], ["O", 0.4422, 0.5071, 0.7706], ["O", 0.8164, 0.8985, 0.6011], ["O", 0.5298, 0.921, 0.6771], ["O", 0.0631, 0.3709, 0.6022], ["Sc", 0.2713, 0.264, 0.6241], ["Sc", 0.1943, 0.7793, 0.9257], ["O", 0.5682, 0.2834, 0.818], ["O", 0.1172, 0.5236, 0.1222], ["O", 0.7584, 0.8705, 0.0898], ["O", 0.6966, 0.0731, 0.8064], ["O", 0.2754, 0.9404, 0.599], ["Ga", 0.1305, 0.4421, 0.4582], ["O", 0.4775, 0.6473, 0.407], ["Sc", 0.9466, 0.841, 0.0452], ["Sc", 0.7762, 0.1527, 0.4185], ["O", 0.3097, 0.1389, 0.4861], ["Sc", 0.2189, 0.0958, 0.052], ["Sc", 0.9098, 0.9029, 0.4415], ["O", 0.3349, 0.9905, 0.1576], ["O", 0.8418, 0.1356, 0.2297], ["O", 0.3984, 0.1292, 0.9734], ["O", 0.6472, 0.7031, 0.5728], ["O", 0.9896, 0.4975, 0.8398], ["O", 0.4547, 0.9109, 0.4491], ["Ga", 0.8408, 0.4134, 0.3518], ["Sc", 0.4313, 0.0566, 0.5847], ["O", 0.3348, 0.6967, 0.611], ["O", 0.2379, 0.5424, 0.378], ["O", 0.7378, 0.4178, 0.7353], ["O", 0.2142, 0.614, 0.8214], ["Sc", 0.4813, 0.775, 0.5479], ["Sc", 0.1405, 0.9027, 0.244], ["Sc", 0.5347, 0.2745, 0.4311], ["Sc", 0.9752, 0.154, 0.9586], ["O", 0.3881, 0.4118, 0.982], ["Sc", 0.2106, 0.0105, 0.7618], ["O", 0.2891, 0.4469, 0.5698], ["O", 0.5022, 0.7216, 0.8678], ["O", 0.9002, 0.9984, 0.9748], ["O", 0.0677, 0.175, 0.1152], ["Ga", 0.7625, 0.7653, 0.6794], ["Ga", 0.824, 0.5276, 0.8148], ["O", 0.077, 0.6241, 0.6009], ["Ga", 0.1722, 0.0328, 0.4927], ["O", 0.1598, 0.0686, 0.3194], ["O", 0.9135, 0.2856, 0.4141], ["O", 0.1477, 0.729, 0.273], ["O", 0.7901, 0.5089, 0.4805], ["O", 0.314, 0.7173, 0.0387], ["O", 0.9963, 0.5169, 0.3825], ["O", 0.321, 0.2365, 0.1496], ["O", 0.1198, 0.8225, 0.7484], ["O", 0.6005, 0.099, 0.4957], ["Sc", 0.5588, 0.4059, 0.6889], ["Sc", 0.4132, 0.5839, 0.9503], ["Sc", 0.9676, 0.2122, 0.59], ["Sc", 0.2903, 0.21, 0.323], ["O", 0.1473, 0.2976, 0.3763], ["O", 0.7454, 0.803, 0.836], ["Ga", 0.3883, 0.5023, 0.4376], ["Sc", 0.6556, 0.7526, 0.9742], ["O", 0.3859, 0.563, 0.1897], ["Ga", 0.8112, 0.9734, 0.2108], ["O", 0.8713, 0.6423, 0.6979], ["Ga", 0.2276, 0.594, 0.2195], ["O", 0.5155, 0.8248, 0.2113], ["O", 0.7846, 0.5644, 0.9734], ["O", 0.4734, 0.1403, 0.3016], ["Ga", 0.0718, 0.3689, 0.7737], ["Sc", 0.697, 0.0217, 0.6409], ["O", 0.3435, 0.1305, 0.7322], ["Ga", 0.4561, 0.1236, 0.129], ["O", 0.7934, 0.2132, 0.9816], ["O", 0.6602, 0.5912, 0.2784], ["Sc", 0.4139, 0.863, 0.0693], ["O", 0.0945, 0.8872, 0.4572], ["O", 0.9594, 0.9102, 0.2421], ["O", 0.1258, 0.8977, 0.0616], ["O", 0.3221, 0.9039, 0.8765], ["Sc", 0.7468, 0.2468, 0.8044], ["O", 0.909, 0.7249, 0.4277], ["O", 0.1198, 0.1227, 0.6263], ["O", 0.9226, 0.6828, 0.1527], ["Sc", 0.4229, 0.391, 0.1509], ["Sc", 0.9736, 0.5564, 0.0404], ["Ga", 0.4774, 0.8758, 0.8253], ["O", 0.016, 0.7095, 0.9335], ["O", 0.9536, 0.2509, 0.7926], ["O", 0.9471, 0.0802, 0.4502], ["Sc", 0.7256, 0.2541, 0.1487], ["O", 0.5722, 0.616, 0.0655], ["O", 0.5597, 0.9175, 0.9674], ["O", 0.4603, 0.2717, 0.5991], ["O", 0.7368, 0.9636, 0.3587], ["Sc", 0.1808, 0.7836, 0.5818]]}, "run_times": ["r²SCAN and HSE06 on the channel in our DFT code, 2 runs (3 to 12 atoms): 24 to 45 s each on 16 vCPUs (AMD EPYC, Intel Xeon).", "melt, quench and vibrations of the glass with PET-MAD, 6 runs (115 atoms): 1,354 to 2,599 s each on 4 vCPUs (AMD EPYC, Intel Xeon).", "r²SCAN relaxation of the glass in our DFT code, 6 runs (115 atoms): 100 to 635 s each on 16 vCPUs (AMD EPYC, Intel Xeon).", "levels of the glass in our DFT code, once with HSE06 and twice with dielectric-dependent PBE0, 6 runs (115 atoms): 388 to 642 s each on 16 vCPUs (AMD EPYC).", "melt and quench of the film with PET-MAD, 16 runs (142 atoms): 1,538 to 1,865 s each on 4 vCPUs (AMD EPYC, Intel Xeon).", "relaxation of the sheet on the film with PET-MAD and D3, 16 runs (178 atoms): 248 to 851 s each on 4 vCPUs (AMD EPYC, Intel Xeon).", "r²SCAN+rVV10 relaxation of the stack in our DFT code, 16 runs (178 atoms): 82 to 169 s each on 16 vCPUs (AMD EPYC, Intel Xeon)."]}